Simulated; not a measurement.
{"formula": "Y2Ir2Al3", "space_group": "C2/m", "property": "orbital make-up of the electronic states", "method": {"name": "r²SCAN, with Löwdin's projections of the states", "program": "our DFT code", "known_error": "In our tests on 61 crystals, our DFT code and VASP agreed within 0.05 eV on a centre and 1 point on a share nine times in ten, but another choice of orbitals often changes a share by 10 to 60% of itself, and typically moves a centre by 0.1 eV, or by 0.3 for an early metal's d and 0.7 for a metal's p."}, "notes": ["Our DFT code projects the states on free atoms' orbitals, made orthogonal by Löwdin's method, and our own script averages over energy, so counts and shares are approximate.", "A shell's centre is the mean energy of the middle 80% of its filled states, over all its element's atoms, and its marks are the means around their 10% and 90% points. Its count includes its share of the bonds, so a formally empty shell has one too.", "Energies are from the Fermi level, and states are counted down to −12 eV, or −17 for Y 4d and Al 3p. A shell may have gaps between its marks, so its centre is a mean and needn't be a level. Weight in a distant band can pull a mark far out, and the centre too.", "Densities of states are of both spins, and are converged to about 5%, except beside narrow peaks and in dips. Those at the Fermi level are averaged over about 0.1 eV, so beside a steep edge they take in its tail.", "The rest of the states lies in shells that aren't named, such as most elements' outer s, or in no orbital, as between the atoms. Most metals' empty p shells aren't projected on, so their neighbours' counts and shares take in part of that weight.", "The d shell of Y is wide enough to take in part of the neighbours' states, so its weight in the filled states and at the Fermi level can be too high.", "These states are calculated without spin–orbit coupling, which would split Ir 5d."], "structure": {"cell": {"a": 10.269, "b": 4.105, "c": 7.029, "beta": 115.38}, "sites": [["Y", "4i", 0.3556, 0, 0.2273], ["Ir", "4i", 0.365, 0, 0.7969], ["Al", "2a", 0, 0, 0], ["Al", "4i", 0.1447, 0, 0.4393]], "relaxed_in": "r²SCAN", "starting_structure": "a calculated one from the Alexandria database"}, "values": {"filled_shells": {"Y 4d": {"electrons_per_atom": 2.0, "centre_eV": -2.57, "lower_mark_eV": -5.8, "upper_mark_eV": -0.4}, "Ir 5d": {"electrons_per_atom": 8.2, "centre_eV": -3.01, "lower_mark_eV": -4.7, "upper_mark_eV": -1.5}, "Al 3p": {"electrons_per_atom": 2.2, "centre_eV": -3.32, "lower_mark_eV": -6.8, "upper_mark_eV": -0.6}}, "states_at_the_fermi_level_per_eV_per_atom": 0.46, "mean_states_per_eV_per_atom_in_ranges_from_the_fermi_level": {"−1.5 to 0 eV": 0.51, "−0.3 to 0 eV": 0.46, "0 to 0.3 eV": 0.46, "0 to 1.5 eV": 0.51}, "shares_at_the_fermi_level_percent": {"Y 4d": 35, "Al 3p": 34, "Ir 5d": 17, "the rest": 15}, "states_at_the_fermi_level_per_eV_per_atom_of_its_element": {"Y 4d": 0.55, "Ir 5d": 0.27, "Al 3p": 0.36}}, "ground_state": {"method": "r²SCAN", "program": "our DFT code", "energy_above_hull_meV_per_atom": 34, "magnetic_order": "none"}, "notes_on_the_results": {"notes": ["Within 1.5 eV of the Fermi level the density of states, per eV and atom and averaged over about 0.1 eV, is highest (0.66) at −0.80 eV. Within 1.5 eV of the Fermi level it is lowest (0.40) at +1.05 eV."]}, "run_times": {"this_property": ["Our DFT code, r²SCAN single point with density of states (7 atoms, 10×10×10 k-mesh, 18×18×18 k-mesh for the density of states): 41 s on 16 vCPUs (AMD EPYC)."]}}